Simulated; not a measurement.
{"formula": "CrW2TeO12", "space_group": "P1", "property": "band gap under pressure", "method": {"name": "r²SCAN, from cells of slightly less and more volume with the shape and atoms relaxed, at 0 K", "program": "dft", "known_error": "In our tests of r²SCAN on nine mostly stiff crystals without moments, the gap's dE/d ln V was on average 1.0 eV from the measured one and its dE/dP 7 meV per GPa, though a soft crystal's error per GPa can be many times that."}, "notes": ["The slopes leave out spin–orbit coupling, which can change them.", "The remaining notes are on the crystal's structure and ground state.", "The gap in r²SCAN is typically 20 to 30% too narrow, by our tests."], "structure": {"cell": {"a": 5.054, "b": 5.268, "c": 7.286, "alpha": 92.97, "beta": 89.99, "gamma": 90.06}, "sites": [["Cr", "1a", 0, 0, 0], ["W", "1a", 0.5105, 0.4973, 0.0346], ["W", "1a", 0.9862, 0.9291, 0.4994], ["Te", "1a", 0.4982, 0.4286, 0.5355], ["O", "1a", 0.1021, 0.9455, 0.7916], ["O", "1a", 0.1861, 0.2337, 0.0779], ["O", "1a", 0.1977, 0.6323, 0.4842], ["O", "1a", 0.298, 0.7519, 0.082], ["O", "1a", 0.2959, 0.1294, 0.4818], ["O", "1a", 0.3933, 0.4275, 0.7869], ["O", "1a", 0.5957, 0.4238, 0.2812], ["O", "1a", 0.699, 0.7305, 0.5848], ["O", "1a", 0.7138, 0.1345, 0.976], ["O", "1a", 0.7995, 0.2264, 0.587], ["O", "1a", 0.8072, 0.6492, 0.9833], ["O", "1a", 0.8957, 0.9336, 0.2707]], "relaxed_in": "r²SCAN", "starting_structure": "a calculated one from the Alexandria database"}, "values": {"gap_slope_with_pressure_meV_per_GPa": 48.4, "gap_slope_with_log_volume_eV": -2.78, "least_direct_gap_slope_with_log_volume_eV": null, "hydrostatic_bulk_modulus_GPa": 57.3}, "ground_state": {"method": "r²SCAN", "program": "dft", "energy_above_hull_meV_per_atom": 55, "band_gap_eV": 2.04, "band_gap_with_spin_orbit_eV": 2.02, "magnetic_order": "none"}, "notes_on_the_results": {"notes": ["With 2% less and more volume (steps of 0.02 in ln V), and the shape and atoms relaxed, the pressure changes by +1.20 and −1.09 GPa, which is a bulk modulus of 57.3 GPa. Each 1% of volume changes a by 0.49%, b by 0.19% and c by 0.30%, and the angles too.", "The r²SCAN gap changes by +52 meV when squeezed and by −59 meV when stretched, so dE/d ln V is −2.78 eV and dE/dP is 48.4 meV per GPa.", "The least direct gap is given no slope, since the cell folds the bands of a smaller one."]}, "run_times": {"this_property": ["r²SCAN relaxation in a fixed cell, 9 runs (16 atoms, 200 k-points): from 19 s (4 steps) to 86 s (7 steps) on 16 vCPUs, summing to 6.9 min.", "r²SCAN single point with band energies, 3 runs (16 atoms, bands at 73 k-points): from 9 s (60 k-points) to 12 s (54 k-points) on 16 vCPUs, summing to 33 s.", "Together these used 2.0 vCPU-hours."]}}